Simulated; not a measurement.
{"formula": "V3Te4", "space_group": "C2/m", "property": "magnetocrystalline anisotropy and orbital moments", "method": {"name": "r²SCAN with spin–orbit coupling, in the projected form, by second variation, summed by tetrahedra, without the spins' canting", "program": "dft", "known_error": "On 20 ferromagnetic metals in our tests, given their measured structures and orders, it had the measured easy direction for 16 and the anisotropy constant within a factor of two for 10, but another order can reverse its sign. r²SCAN has no unique form for spins that can tilt. On 60 random magnets with small cells, in the DFT code but with smearing, older PAW data and coarser k-meshes, the spin–orbit part in its multicollinear form, which we trust less, differed from the projected form's by a median of 21%, and had the other sign for 6."}, "notes": ["These values belong to the calculated collinear order, which may well not be the real one, and another order would have others.", "The anisotropy field is 2K/M, the magnetic hardness is √(K/μ₀M²), and the bound on the energy product is for a coercivity as large as that field.", "The anisotropy is for 0 K, and includes the dipolar energy. We haven't tested the orbital moments against measurements.", "An element's sites are numbered as they come in the structure.", "The remaining notes are on the crystal's structure and ground state.", "r²SCAN can give a metal moments that are too large, or that the real one lacks, and can choose the wrong order.", "r²SCAN's large moments on V made several metals' volumes over 5% too large in our tests."], "caution": "The crystal's structure or ground state is in some doubt; see the notes after the results.", "values": {"anisotropy_constant_MJ_per_m3": 1.06, "anisotropy_energy_meV_per_magnetic_atom": 0.38, "easy_axis": "[0.54 0 1]", "hard_axis": "b", "direction_is_clear_of_the_k_point_error": true, "anisotropy_field_T": 5.6, "magnetic_hardness_parameter": 2.43, "bound_on_the_energy_product_kJ_per_m3": 45, "spin_magnetisation_T": 0.48, "orbital_moments_μB": {"spins along [0.54 0 1]": {"V1": -0.007, "V2": -0.037, "Te1": 0.025, "Te2": 0.013}, "spins along [−0.39 0 1]": {"V1": -0.009, "V2": -0.012, "Te1": 0.019, "Te2": 0.018}}}, "structure": {"cell": {"a": 14.044, "b": 3.995, "c": 6.932, "beta": 118.02}, "sites": [["V", "2a", 0, 0, 0], ["V", "4i", 0.2567, 0, 0.2873], ["Te", "4i", 0.1134, 0, 0.4518], ["Te", "4i", 0.3647, 0, 0.0253]], "relaxed_in": "r²SCAN", "starting_structure": "a measured one from the Crystallography Open Database"}, "ground_state": {"method": "r²SCAN", "program": "dft", "energy_above_hull_meV_per_atom": 0, "magnetic_order": "ferromagnetic", "kind_of_order_is_decided_in_this_method": false}, "notes_on_the_results": {"notes": ["Spin–orbit coupling is added to the collinear state by second variation. In r²SCAN the spin moments within atomic spheres are V1 2.30, V2 2.24, Te1 −0.15, Te2 −0.14 μB.", "The easiest direction is [0.54 0 1]. Spins along [−0.39 0 1] cost 0.379 meV per magnetic atom more, and along b, the hardest, 0.551. The barrier between the first two is K = 1.06 MJ/m³, to within about 0.07 from the k-points and how they are summed.", "In meV per magnetic atom, the energy along [−0.39 0 1] less that along [0.54 0 1] is made of +0.323 from spin–orbit coupling in second variation with smearing, +0.049 from removing the smearing and +0.008 from the dipolar fields between the atoms (without a sample's shape). Half the change in each element's spin–orbit energy is V +0.087, Te +0.214. That splits what two elements cause together equally between them, and would add up to the first part if second order were exact.", "Orbital moments are means over a site's atoms, projected on orthogonalised (Löwdin) atomic orbitals, in second variation, and positive where parallel to the atom's spin.", "The dipolar part is summed over the spin density of the run without spin–orbit coupling. It leaves out each atom's field on itself, taking an atom to be all the points that lie nearest to it.", "In its projected form, r²SCAN sees the spin density only along the direction that is being tested, so a tilt of the spins away from that direction has no exchange field. Symmetry lets the spins cant when they lie along some of these directions. The projected form leaves out the energy of that canting, which can exceed the whole anisotropy, and reverse its sign.", "The finest k-mesh has 6,480 points. The directions' energies are summed on it by tetrahedra, which have no smearing but converge more slowly with the k-mesh. The density, the spin and orbital moments and the elements' shares have a Gaussian smearing of 0.1 eV. The PAW data and the cutoff, of 429 eV, are the defaults of the DFT code.", "The remaining notes are on the crystal's structure and ground state.", "Its volume ends 10% larger and its cell's b ends 8% longer than in the measured structure from which it began, which is beyond the usual error.", "Learned potentials relaxed some other structures of this formula and put them higher, and DFT didn't calculate them, so one may still be lower.", "The magnetic order is undecided, since the lowest states are too close to rank with confidence."]}, "run_times": {"this_property": ["r²SCAN single point (7 atoms, 240 k-points, spin-polarised): 19 s on 4 vCPUs (Intel Xeon).", "NumPy and SciPy, dipolar sum over the spin density: 3 s on 4 vCPUs (Intel Xeon).", "r²SCAN single point with force-theorem magnetic anisotropy, continued from the converged state, 2 runs (7 atoms, 240 k-points, spin-polarised): 3.2 min (1,920-point k-mesh for the non-self-consistent bands) and 8.5 min (6,480-point k-mesh for the non-self-consistent bands) on 4 vCPUs (Intel Xeon).", "Together these used 48 vCPU-minutes."]}}